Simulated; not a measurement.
{"formula": "VSe4", "space_group": "C2/c", "property": "refractive index and optical absorption", "method": {"name": "r²SCAN+rVV10 by independent particles, moved to HSE06's gap, without excitons, local fields, phonons or spin–orbit coupling", "program": "dft", "known_error": "We have no test on magnets, and in our tests on 54 other crystals with direct gaps over 1.2 eV, it missed the refractive index measured below the gap by 3% on average."}, "notes": ["In a magnet one shift for all transitions is crude, and those within an ion's own shell, which colour many such crystals, are missing. Local fields would lower the index and the absorption most for light polarised perpendicular to its chains.", "HSE06 can open a false gap in a magnetic chalcogenide, pnictide or intermetallic compound of V, Cr, Fe, Co or Ni that is really a metal, or make a real gap far too wide: in one of our tests three times the measured one.", "The onsets share the error of HSE06's gap. In our tests on 44 magnetic insulators of 3d metals, HSE06 missed the measured gap, mostly an edge of absorption, by 0.7 eV on average, and was usually too wide.", "The remaining notes are on the crystal's structure and ground state.", "Without a U, the gap in r²SCAN+rVV10 of a compound with moments on an open d shell can be several times too narrow.", "r²SCAN+rVV10 can choose the wrong magnetic order, or give one to a crystal that really has none."], "caution": "Some of these results are doubtful; see the notes after them.", "structure": {"cell": {"a": 13.448, "b": 10.898, "c": 7.103, "beta": 109.99}, "sites": [["V", "8f", 0.1254, 0.2486, 0.3754], ["Se", "8f", 0.0182, 0.3542, 0.0296], ["Se", "8f", 0.0331, 0.1429, 0.0436], ["Se", "8f", 0.2202, 0.2096, 0.7511], ["Se", "8f", 0.2477, 0.0648, 0.5379]], "relaxed_in": "r²SCAN+rVV10", "starting_structure": "a guess, made by putting other elements into another crystal's structure, and relaxing or resizing it with learned potentials"}, "values": {"refractive_index_at_long_wavelengths": 2.94, "electronic_permittivity": 8.63, "refractive_index_at_589_nm": 3.52, "refractive_index_at_589_nm_by_polarisation": {"along b": 3.46, "at 25° from c": 3.48, "at 45° from a": 3.64}, "birefringence_at_long_wavelengths": 0.128, "birefringence_at_589_nm": 0.178, "abbe_number": null, "onset_of_direct_absorption_at_1_per_μm_eV": 1.65, "onset_above_band_gap_eV": 0.16, "onset_of_direct_absorption_at_10_per_μm_eV": 2.29, "direct_absorption_at_589_nm_per_μm": 5.3, "efficiency_of_an_ideal_solar_cell_0.5_μm_thick_by_direct_absorption_percent": 26.0}, "ground_state": {"method": "r²SCAN+rVV10", "program": "dft", "energy_above_hull_meV_per_atom": 5, "magnetic_order": "antiferromagnetic"}, "notes_on_the_results": {"notes": ["Every transition is moved up by 0.58 eV, which makes the least direct gap 1.49 eV, as in HSE06. That is also its band gap.", "The transition across r²SCAN+rVV10's least direct gap is forbidden or nearly so: its Kane energy 2|p|²/m is under 0.01 eV. The first transition at that point whose mean Kane energy is 1 eV or more lies 1.47 eV higher.", "Some polarisation reaches 1 per μm at 1.59 eV, and at 1.83 eV all of them do, a spread of 0.25 eV. The first polarisation lies along b and the last at 14° from c, 90° apart.", "Up to 8 eV, the mean ε₂, smoothed, has a peak of 12 at 4.6 eV.", "Light of 589 nm lies above the direct gap, so the index there is the real part of a complex one, which we haven't tested and which can change fast with the wavelength. The mean index rises by 0.2536 from 656 to 486 nm, for an Abbe number of 10.0, which doesn't count, since the crystal absorbs at or near those wavelengths.", "Sunlight (AM1.5G) offers 29.4 mA/cm² above the band gap of 1.49 eV, of which a film 500 nm thick on a mirror, with no reflection at its front, absorbs 23.8. With only the radiative loss of a perfect absorber with that gap, a film's efficiency would be 26.0%."]}, "run_times": {"this_property": ["HSE06 single point with band energies (40 atoms, 4 k-points, bands at 8 k-points, spin-polarised): 4.2 min on 32 vCPUs (AMD EPYC).", "r²SCAN+rVV10 single point with independent-particle optics, 2 runs (40 atoms, 54 k-points, spin-polarised): 3.0 min (1 k-point for the optics, 99 empty bands) and 2.9 h (218 empty bands) on 16 vCPUs (AMD EPYC).", "Together these used 49 vCPU-hours."]}}